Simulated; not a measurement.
{"formula": "TlAgSeO4", "space_group": "I-4", "property": "relaxed structure and formation energy", "method": {"name": "r²SCAN", "program": "our DFT code", "known_error": "On oxides and halides in our tests, it missed measured formation enthalpies by 0.07 eV per atom and volumes by 1% on average. Its competing phases and elements may have used any of our builds. Put on one zero, their energies agreed within 0.13 meV per atom in nine of ten, but about one magnetic run in fifty ended in another state."}, "notes": ["The values with spin–orbit coupling rest on a further run, with no atom moved. All the others leave it out. In our tests on six compounds, our DFT code and VASP differed by 0.01 eV per atom on average in the coupling's effect on the formation energy.", "The hull is built from a list of measured and predicted phases of these elements, in the same method. Most of those were relaxed by a learned potential and then loosely by DFT, which in a few left the potential's cell as it was.", "In our tests the cohesive energies of 22 transition metals missed by 0.4 eV per atom on average, and a compound carries its elements' errors in proportion.", "Without spin–orbit coupling, which lowers free atoms of Tl, Pb, Bi and Po, the cohesive energy is too high.", "The formation energy is relative to hcp Tl, fcc Ag, trigonal Se and O₂ molecules.", "Our list of phases has no other structure of this formula, so none was compared.", "r²SCAN puts Cu's and Ag's filled d levels too high, so such a compound's gap is typically 0.8 to 1.5 eV too narrow, and can close.", "With spin–orbit coupling a gap in r²SCAN is usually too narrow, so it needn't be nearer the real one than the gap without."], "caution": "Some of these results are doubtful; see the notes after them.", "values": {"formation_energy_eV_per_atom": -0.681, "energy_above_hull_meV_per_atom": 44, "cohesive_energy_eV_per_atom": 3.37, "band_gap_eV": 2.99, "gap_is_direct": false, "least_direct_gap_eV": 3.23, "density_g_per_cm3": 5.78, "volume_Å3_per_atom": 18.69, "magnetic_order": "none", "formation_energy_with_spin_orbit_eV_per_atom": -0.654, "band_gap_with_spin_orbit_eV": 2.86, "least_direct_gap_with_spin_orbit_eV": 3.07, "dimensions_of_bonding": 3, "is_polar": false, "nearest_neighbours_Å": {"Se–O": 1.66, "Ag–O": 2.34, "Tl–O": 2.78}, "neighbours": {"Tl": "4 O at 2.78 Å and 2 Ag at 3.10 Å [TlO₄, with angles of 93 and 154°]", "Ag": "4 O at 2.34 Å and 2 Tl at 3.10 Å [AgO₄, with angles of 94 and 149°]", "Se": "4 O at 1.66 Å [SeO₄ tetrahedron]", "O": "1 Se at 1.66 Å, 1 Ag at 2.34 Å (Se–O–Ag 127°) and 1 Tl at 2.78 Å"}, "lowest_mixture_of_other_formulas": [{"formula": "Ag2SeO4", "space_group": "Fddd", "share_of_atoms": 0.5, "formation_energy_eV_per_atom": -0.54, "structure_is_from": "the Materials Project"}, {"formula": "Tl2SeO4", "space_group": "P2_12_12_1", "share_of_atoms": 0.5, "formation_energy_eV_per_atom": -0.91, "structure_is_from": "the Materials Project"}], "energy_above_that_mixture_meV_per_atom": 44}, "structure": {"cell": {"a": 6.492, "c": 6.206}, "sites": [["Tl", "2a", 0, 0, 0], ["Ag", "2b", 0, 0, 0.5], ["Se", "2c", 0, 0.5, 0.25], ["O", "8g", 0.1201, 0.3263, 0.3996]], "relaxed_in": "r²SCAN", "before_relaxation": {"source": "a calculated one from the Alexandria database", "space_group": "I-4", "cell": {"a": 6.329, "c": 7.581}, "sites": [["Tl", "2a", 0, 0, 0], ["Ag", "2b", 0, 0, 0.5], ["Se", "2c", 0, 0.5, 0.25], ["O", "8g", 0.1273, 0.3193, 0.3745]]}}, "notes_on_the_results": {"notes": ["DFT reaches this structure both by itself and after a learned potential has taken the relaxation's first steps. No distortion of lower symmetry was looked for, except any that an order of spins or orbitals brings, so the crystal may be unstable against one.", "The crystal's relaxation moved far from the starting structure.", "Through its 4 O, Tl shares corners with 4 Ag and 4 Se. Through its 4 O, Ag shares corners with 4 Tl and 4 Se. Through its 4 O, Se shares corners with 4 Tl and 4 Ag.", "No moments survive from a start with parallel spins.", "The band gap is indirect, from a point near k = (0.23, 0.56, 0) to a point near k = (0.04, 0.34, 0.38). The least direct gap lies at a point near k = (0.17, 0.44, 0.35). Here k is in the reciprocal axes of the conventional cell."]}, "run_times": {"relaxation_and_ground_state": ["The learned potential PET-MAD, first guess at the structure, which DFT may not use (7 atoms): 10 s on 4 vCPUs (AMD EPYC).", "Our DFT code, r²SCAN single point, 4 runs (7 atoms): from 5 s (4×4×4 k-mesh, spin-polarised) to 7 s (288 k-points) on 4 vCPUs, summing to 23 s.", "Our DFT code, r²SCAN relaxation, 3 runs (7 atoms): from 4 s (45 k-points, 2 steps) to 17 s (4×4×4 k-mesh, 8 steps) on 4 vCPUs, summing to 33 s.", "Our DFT code, r²SCAN single point with band energies, 3 runs (7 atoms, 4×4×4 k-mesh): from 5 s (bands at 15 k-points) to 16 s (bands at 90 k-points) on 4 vCPUs, summing to 27 s.", "Our DFT code, r²SCAN+SOC single point with band energies (7 atoms, 45 k-points, bands at 12 k-points): 9 s on 4 vCPUs (AMD EPYC).", "Our DFT code, r²SCAN+SOC single point with band energies (7 atoms, 45 k-points, with a search for the band edges over many further k-points): 12 s on 16 vCPUs (Intel Xeon).", "Together these used 10 vCPU-minutes."]}}